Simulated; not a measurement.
{"formula": "SrLa4ON4", "space_group": "I4/m", "property": "band gap under pressure", "method": {"name": "r²SCAN, from cells of slightly less and more volume with the shape and atoms relaxed, at 0 K", "program": "dft", "known_error": "In our tests of r²SCAN on nine mostly stiff crystals without moments, the gap's dE/d ln V was on average 1.0 eV from the measured one and its dE/dP 7 meV per GPa, though a soft crystal's error per GPa can be many times that."}, "structure": {"cell": {"a": 8.378, "c": 5.26}, "sites": [["Sr", "2a", 0, 0, 0], ["La", "8h", 0.1967, 0.3998, 0], ["O", "2b", 0, 0, 0.5], ["N", "8h", 0.1035, 0.6848, 0]], "relaxed_in": "r²SCAN", "starting_structure": "a calculated one, made by putting other elements into a structure from the Materials Project or the Crystallography Open Database and relaxing it with the learned potential PET-OMat"}, "values": {"gap_slope_with_pressure_meV_per_GPa": -37.7, "gap_slope_with_log_volume_eV": 4.42, "least_direct_gap_slope_with_log_volume_eV": 3.55, "hydrostatic_bulk_modulus_GPa": 117}, "ground_state": {"method": "r²SCAN", "program": "dft", "energy_above_hull_meV_per_atom": 20, "band_gap_eV": 0.82, "magnetic_order": "none"}, "notes_on_the_results": {"notes": ["With 2% less and more volume (steps of 0.02 in ln V), and the shape and atoms relaxed, the pressure changes by +2.45 and −2.23 GPa, which is a bulk modulus of 117 GPa. Each 1% of volume changes a by 0.35% and c by 0.30%.", "The r²SCAN gap changes by −89 meV when squeezed and by +88 meV when stretched, so dE/d ln V is 4.42 eV and dE/dP is −37.7 meV per GPa.", "The least direct gap changes by −73 meV when squeezed and by +69 meV when stretched, so its dE/d ln V is 3.55 eV and its dE/dP is −30.3 meV per GPa.", "The remaining notes are on the crystal's structure and ground state.", "At its size, the gap in r²SCAN is typically 20 to 40% too narrow, by our tests, and can be under half the real one."]}, "run_times": {"this_property": ["r²SCAN relaxation in a fixed cell, 5 runs (10 atoms, 256 k-points): from 12 s (3 steps) to 16 s (4 steps) on 16 vCPUs (AMD EPYC), summing to 70 s.", "r²SCAN single point with band energies, 3 runs (10 atoms, 160 k-points, bands at 28 k-points): 12 to 19 s each on 4 vCPUs (AMD EPYC), summing to 48 s.", "Together these used 22 vCPU-minutes."]}}